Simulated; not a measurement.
{"formula": "RhSn4", "space_group": "P3_121", "property": "pair of antisites", "of": {"defect": "Rh and Sn on each other's sites", "charge": 0}, "method": {"name": "r²SCAN supercell, relaxed in a fixed cell", "program": "dft", "known_error": "It wasn't checked against measurement; in our tests larger cells changed it by up to 0.52 eV, and may change it by more where the two atoms aren't neighbours or leave their sites."}, "notes": ["Two nearby atoms of unlike elements, from among Rh and Sn, were exchanged in a supercell of 60 atoms that repeats every 11.0 Å, and all atoms were relaxed in the fixed cell.", "An element's sites are numbered in the order in which the structure lists them.", "The values leave out spin–orbit coupling.", "The remaining notes are on the crystal's structure and ground state.", "r²SCAN puts grey tin, the reference for Sn, about 0.1 eV per atom too far below white tin, the metal (against the real difference in Mehl et al., arXiv:2010.07168). So a metal's formation energy can be about 0.1 eV too high for each Sn atom, as our fit to measured intermetallics also finds, with a wide scatter. That changes its energy above the hull only where elemental Sn is a competing phase."], "values": {"energy_to_exchange_two_nearby_atoms_eV": 2.19}, "structure": {"cell": {"a": 6.832, "c": 8.654}, "sites": [["Rh", "3a", 0.3114, 0, "1/3"], ["Sn", "3b", 0.0827, 0, "5/6"], ["Sn", "3b", 0.6269, 0, "5/6"], ["Sn", "6c", 0.2372, 0.4971, 0.9321]], "relaxed_in": "r²SCAN", "starting_structure": "a calculated one from the Materials Cloud three-dimensional crystals database, as copied in the data set Massive Atomic Diversity"}, "ground_state": {"method": "r²SCAN", "program": "dft", "energy_above_hull_meV_per_atom": 25, "magnetic_order": "none"}, "notes_on_the_results": {"notes": ["The cheapest pair is Rh–Sn1 (2.85 Å), whose exchange takes 2.19 eV.", "The mean distance to the atoms that were nearest to each site goes from 2.77 to 2.96 Å with Sn on Rh's site (1 Rh and 7 Sn, which end at 2.63 to 3.23 Å) and from 3.06 to 3.00 Å with Rh on Sn1's site (8 Sn and 1 Rh, which end at 2.60 to 3.69 Å). Those atoms are each site's nearest before the swap, and needn't be so afterwards. The only distance that shortens by 0.4 Å or more, to under 3.6 Å, is Rh–Sn, from 3.11 to 2.60 Å. One Rh atom moves by 0.7 Å.", "A learned potential (PET-OMat) gave DFT its first guesses, and found no other low minimum by pushing the atoms around this pair, leaving aside any in which it goes back. Also relaxed: Rh–Sn2 (2.77 Å), 0.33 eV higher; Rh–Sn3 (2.73 Å), 0.37 eV higher; Rh–Sn3 (2.74 Å), 0.63 eV higher. That comparison is only on the relaxation's coarser k-points."]}, "run_times": {"this_property": ["The learned potential PET-OMat, relaxations of a supercell with an antisite pair (60 atoms, 4 defect positions): 40 s on 16 vCPUs (Intel Xeon).", "r²SCAN relaxation in a fixed cell, 5 runs (60 atoms, 18 k-points): from 2.4 min to 3.9 min (both of those: 5 steps) on 16 vCPUs (Intel Xeon), summing to 17 min.", "r²SCAN single point, 10 runs: from 63 s (15 atoms, 512 k-points) to 6.8 min (60 atoms, 128 k-points) on 16 vCPUs (Intel Xeon), summing to 37 min.", "r²SCAN single point (15 atoms, 72 k-points): 38 s on 4 vCPUs (Intel Xeon).", "Together these used 15 vCPU-hours.", "Its runs, timed or not, include those on the perfect crystal."]}}